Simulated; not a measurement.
{"formula": "GaIr2O6", "space_group": "P321", "property": "magnetic ground state among collinear orders", "method": {"name": "r²SCAN", "program": "The DFT code, and the DFT code for spin–orbit coupling, in r²SCAN's locally collinear form", "known_error": "On oxides and halides that come out as metals without a U in our tests, it told rightly whether a magnet has a net moment or is an antiferromagnet in 25 of 44, and gave moments to 32 of 38 that have no magnetic order. Its competing phases and elements may have used any of our builds. Put on one zero, their energies agreed within 0.13 meV per atom in nine of ten, but about one magnetic run in fifty ended in another state."}, "notes": ["The moments are spins alone, and a site's is that within a sphere whose radius is about 0.4 of its atom's shortest bond. That holds only a third to three quarters of a 4d or 5d ion's spin.", "A label such as Ir1 counts that element's sites, in the structure's order.", "The values with spin–orbit coupling rest on a further run, with no atom moved and the spins started along c. All the others leave it out.", "Without a U, r²SCAN can turn an insulating oxide or halide with moments into a metal.", "The magnetic orders were compared without spin–orbit coupling, which is strong on Ir, and can change which is lowest.", "r²SCAN can give a metal moments that are too large, or that the real one lacks, and can choose the wrong order."], "caution": "Some of these results are doubtful; see the notes after them.", "structure": {"cell": {"a": 8.649, "c": 4.251}, "sites": [["Ga", "1a", 0, 0, 0], ["Ga", "2d", "1/3", "2/3", 0.4941], ["Ir", "3e", 0.3465, 0, 0], ["Ir", "3f", 0.6804, 0, 0.5], ["O", "6g", 0.103, 0.221, 0.2366], ["O", "6g", 0.1133, 0.572, 0.2524], ["O", "6g", 0.2164, 0.4465, 0.7359]], "relaxed_in": "r²SCAN", "starting_structure": "a calculated one from the Alexandria database"}, "values": {"magnetic_order": "antiferromagnetic", "kind_of_order_is_decided_in_this_method": false, "net_moment_μB_per_formula_unit": 0.0, "site_moments_μB": {"Ir1": [0.51, -0.51, 0.42, -0.42], "Ir2": [0.54, -0.54, 0.41, -0.41], "O1": [0.16, -0.16], "O2": [0.17, -0.17, 0.0], "O3": [0.17, -0.17]}, "with_spin_orbit": {"sizes_of_spin_moments_μB": {"Ir": {"from": 0.32, "to": 0.41}, "O": {"from": 0.08, "to": 0.13}}}, "without_it_on_the_same_k_points": {"sizes_of_spin_moments_μB": {"Ir": {"from": 0.42, "to": 0.55}, "O": {"from": 0.01, "to": 0.18}}}, "list_of_orders": [{"order": "the ground state's order (spins opposed in 2/9 of the Ir1–Ir2 pairs at 3.59 Å and none of the Ir2–Ir2 pairs at 4.78 Å)", "energy_meV_per_magnetic_atom": -1.9}, {"order": "parallel spins", "energy_meV_per_magnetic_atom": 0}, {"order": "spins opposed in 1/3 of the Ir1–Ir2 pairs at 3.59 Å and 2/3 of the Ir2–Ir2 pairs at 4.78 Å", "energy_meV_per_magnetic_atom": 1.9}]}, "ground_state": {"method": "r²SCAN", "program": "The DFT code, and the DFT code for spin–orbit coupling, in r²SCAN's locally collinear form", "energy_above_hull_meV_per_atom": 72}, "notes_on_the_results": {"notes": ["By their coarse meshes of k-points, the list's energies can be several meV off.", "The magnetic order is undecided, since the lowest states are too close to rank with confidence. One of them has a net moment of 2.4 μB per formula unit, and the values are for another. Spins are opposed in 2/9 of the Ir1–Ir2 pairs at 3.59 Å and in none of the Ir1–Ir1 pairs at 4.25 Å. The spins form (100) layers 2.5 Å apart, three up and three down.", "This is the lowest state found from 17 collinear starts. The list's distances and energies, per Ir, are from rougher runs with fewer k-points, on the structure relaxed from parallel spins. With the two compared states relaxed and with the full k-points, this state lies 1.9 meV per Ir below parallel spins. The list leaves out further states, from +2.8 up.", "The run with the coupling was started afresh, and also from larger moments. The starts ended within 0.1 meV per atom of each other, and the first is given. With the coupling, single spins ended up to 41° from their starting order and axis, so its changes include that.", "With spin–orbit coupling, Ir's spin density can point many ways within each atom, and r²SCAN has no unique form for that. The run with it takes the locally collinear form, which follows the spin's direction at each point. The gap and Ir's spin can depend strongly on that choice, and on the code. The projected form, which is the DFT code's default and takes only the spin along one axis, tends to give narrower gaps, and the multicollinear form wider ones. None is known to be the most accurate.", "The integral of the spin density's size, whatever its direction, is 1.77 μB per formula unit with the coupling and 2.20 without it."]}}